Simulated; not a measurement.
{"molecule": "MoO2Cl2(py)", "what": "The cross section and rate for the ionisation of dichlorodioxo(pyridine)molybdenum by electrons, with its polarisability, in the gas", "formula": "C5H5Cl2MoNO2", "ligands": {"py": "pyridine"}, "about": "Each species is calculated as one molecule in vacuum, in its lowest form found. Molecules are chosen to fill series, and some have never been made.", "series": ["The ions of MoO2Cl2L (L neutral), in the gas"], "method": {"structure": "The lowest form found of the neutral, a singlet, from starts that the learned potential OrbMol-v2 proposed. It was relaxed in ωB97X-D3(BJ), in PySCF.", "cross_section": "The binary-encounter-Bethe (BEB) model of Kim and Rudd (Phys. Rev. A 50, 3954), a formula with no fitted constant, on the binding and kinetic energies of Hartree–Fock orbitals from PySCF 2.15.1. Those are in def2-TZVP. The level with the largest share (72%) of the orbital that ωB97X-D3(BJ)'s ion lacks is moved to ωB97M-V's vertical ionisation energy, as is any that lies above that, and the others keep Hartree–Fock's energies, which are often too deep. The rates depend strongly on those levels, so they're rougher than the peak. It's the total over all the ions that a collision gives, but leaves out excitation followed by autoionisation. Orbitals of like energies are listed together. Atoms beyond Ne have that basis uncontracted, and SBKJC core potentials, after Huo and Kim (Chem. Phys. Lett. 319, 576). Ionisation from those cores is left out.", "on_G₀W₀'s_levels": "The same sum, on ωB97X-D3(BJ)'s orbitals in that basis, with their binding energies from PySCF's G₀W₀ (density-fitted, by analytic continuation), and with no level moved. Each estimates a band of the photoelectron spectrum, without spin–orbit coupling, though beyond about 20 eV a real band often breaks up into satellites. Levels that DFT puts deeper than 40 eV only keep DFT's energies, and are marked so. A level's make-up is Löwdin's, in the free atoms' orbitals.", "dipole_and_polarisability": "ωB97M-V without its VV10 term, in PySCF, with all electrons in x2c-TZVPPall and diffuse functions. The polarisability is the electronic part alone, from the dipole in small static fields."}, "checks_against_measurements": ["On 1 measured peak cross section of a transition metal's compound, BEB on Hartree–Fock's levels is off by 0.30 Å² (2.0%), but that is too few to judge. BEB on G₀W₀'s levels is off by 9.7%.", "The rates, and the cross sections away from the peak, aren't checked.", "On 23 measured first photoelectron bands of transition metals' compounds (mostly closed shells), G₀W₀ is off by a mean of 0.25 eV (2.6%) and at most 0.7 eV, which passes the limit of 5% that was set beforehand. Their deeper levels aren't checked.", "On 16 measured polarisabilities (of hydrides, halides, three metallocenes and OsO4), ωB97M-V is off by a mean of 0.31 Å³ (3.6%), which passes the limit of 6% that was set beforehand, as do its trends. It had no case like this one, so this counts as unchecked."], "vertical_ionisation_energy_eV": {"ωB97M-V": 10.41, "PBE0-D3(BJ)": 10.01, "r²SCAN-D4": 9.74, "B2GP-PLYP-D3(BJ)": 10.18}, "Hartree–Fock_orbitals_[binding_eV,kinetic_eV,electrons]": [[10.6, 29.0, 2], [11.4, 30.6, 2, "moved to the ionisation energy"], [12.0, 29.4, 4], [12.2, 37.8, 2], [12.6, 26.4, 2], [13.3, 40.5, 2], [13.6, 62.0, 2], [13.7, 33.3, 2], [14.5, 35.7, 2], [14.9, 44.1, 2], [15.3, 39.4, 2], [15.6, 48.9, 4], [16.6, 32.2, 2], [16.9, 59.9, 2], [17.2, 49.9, 2], [17.6, 35.1, 2], [17.7, 40.4, 2], [18.8, 35.2, 2], [19.4, 42.2, 2], [21.0, 28.1, 2], [24.7, 42.4, 4], [29.0, 15.9, 4], [29.5, 44.2, 2], [30.9, 44.2, 2], [34.3, 82.6, 4], [36.0, 49.9, 2], [55.4, 50.8, 4], [56.3, 49.7, 2], [87.0, 33.2, 2], [307.6, 435.9, 10], [425.6, 601.9, 2], [560.7, 794.6, 4]], "BEB_cross_section_Å²": {"12 eV": 0.375, "15 eV": 2.32, "20 eV": 6.95, "30 eV": 14.3, "50 eV": 21.0, "70 eV": 22.9, "100 eV": 22.8, "200 eV": 18.6, "500 eV": 11.2, "1000 eV": 6.86}, "its_peak": {"eV": 82, "Å²": 23.1}, "BEB_rate_coefficient_for_Maxwellian_electrons_m³_per_s": {"kT = 2 eV": {"value": 3.4e-16, "with_the_methods'_highest_and_lowest_ionisation_energies": [3.4e-16, 3.9e-16]}, "kT = 3 eV": {"value": 3.3e-15, "with_the_methods'_highest_and_lowest_ionisation_energies": [3.3e-15, 3.6e-15]}, "kT = 5 eV": {"value": 2.5e-14, "with_the_methods'_highest_and_lowest_ionisation_energies": [2.5e-14, 2.6e-14]}, "kT = 10 eV": {"value": 1.4e-13, "with_the_methods'_highest_and_lowest_ionisation_energies": [1.4e-13, 1.4e-13]}}, "on_G₀W₀'s_levels": {"G₀W₀_levels_[binding_eV,kinetic_eV,electrons,make-up]": [[10.5, 28.1, 2, "90% Cl 3p"], [10.7, 31.4, 2, "72% C 2p, 22% Cl 3p"], [11.0, 35.0, 4, "62% Cl 3p"], [11.4, 34.1, 2, "71% Cl 3p, 25% O 2p"], [11.5, 38.9, 2, "45% C 2p, 20% N 2p"], [11.6, 57.1, 2, "77% O 2p"], [11.8, 43.1, 2, "37% Cl 3p, 37% O 2p"], [12.3, 35.8, 2, "53% Cl 3p"], [13.1, 35.9, 2, "46% Cl 3p"], [13.3, 46.2, 2, "40% O 2p, 28% Mo 4d"], [13.7, 44.5, 2, "25% Cl 3p, 24% O 2p"], [13.9, 50.9, 2, "49% O 2p, 35% Mo 4d"], [14.1, 40.3, 2, "58% C 2p, 27% H 1s"], [14.4, 60.3, 2, "54% O 2p, 27% Mo 4d"], [14.7, 51.0, 2, "49% O 2p, 31% Mo 4d"], [15.2, 32.5, 2, "49% C 2p, 33% N 2p"], [15.6, 39.8, 2, "36% C 2p, 24% N 2p"], [16.0, 34.8, 2, "66% C 2p, 23% H 1s"], [17.2, 35.9, 2, "41% C 2p, 37% H 1s"], [17.4, 42.5, 2, "74% C 2p"], [18.9, 28.2, 2, "51% C 2p, 24% H 1s"], [21.7, 43.2, 4, "42% C 2p, 29% C 2s"], [24.2, 16.1, 4, "90% Cl 3s"], [25.4, 45.2, 2, "59% C 2s"], [26.4, 45.4, 2, "55% C 2s, 26% C 2p"], [28.2, 84.0, 4, "81% O 2s"], [30.4, 50.4, 2, "38% N 2s, 32% C 2s"], [48.9, 50.1, 6, "95% Mo 4p", "DFT's"], [75.9, 33.2, 2, "96% Mo 4s", "DFT's"], [281.5, 435.4, 10, "99% C 1s", "DFT's"], [394.3, 601.3, 2, "100% N 1s", "DFT's"], [524.0, 793.8, 4, "100% O 1s", "DFT's"]], "BEB_cross_section_Å²": {"12 eV": 0.682, "15 eV": 3.59, "20 eV": 9.44, "30 eV": 17.9, "50 eV": 25.2, "70 eV": 27.0, "100 eV": 26.6, "200 eV": 21.5, "500 eV": 12.8, "1000 eV": 7.78}, "its_peak": {"eV": 78, "Å²": 27.1}, "BEB_rate_coefficient_for_Maxwellian_electrons_m³_per_s": {"kT = 2 eV": 5.1e-16, "kT = 3 eV": 4.7e-15, "kT = 5 eV": 3.3e-14, "kT = 10 eV": 1.8e-13}, "agreement": "Its first level, at 10.53 eV, is 1% above ωB97M-V's vertical ionisation energy without its spin–orbit shift. Its peak is 18% above that on Hartree–Fock's levels, and its rate at kT = 3 eV is 44% above theirs."}, "in_ωB97M-V": {"dipole_moment_D": 7.69, "mean_polarisability_Å³": 20.7}, "atoms_in_ωB97X-D3(BJ)_Å": "Mo 0.000 0.000 0.000; O 1.579 -0.381 0.382; O -0.156 0.223 -1.646; Cl -0.207 2.124 0.808; Cl -1.786 -0.711 1.307; C -0.981 -2.616 -1.498; C -1.151 -3.958 -1.814; C -0.434 -4.913 -1.094; C 0.431 -4.487 -0.086; C 0.543 -3.124 0.167; N -0.154 -2.218 -0.526; H -1.512 -1.824 -2.031; H -1.836 -4.243 -2.616; H -0.546 -5.977 -1.317; H 1.017 -5.197 0.500; H 1.210 -2.732 0.938", "run_times": ["ωB97X-D3(BJ) relaxations of a neutral species, with its vibrations, and its single points in four functionals and with spin–orbit coupling, and its ions at that structure, its Hartree–Fock orbitals and its dipole in small fields, in PySCF (16 atoms): 1,287 s on 16 vCPUs (AMD EPYC).", "ωB97X-D3(BJ) single points of a neutral and its cation, with the neutral's Hartree–Fock orbitals and G0W0 levels, in PySCF (16 atoms): 380 s on 16 vCPUs (AMD EPYC)."]}